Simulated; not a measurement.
{"formula": "SrAsSe2F", "space_group": "P4/nmm", "property": "spin–orbit splittings at the band edges", "method": {"name": "r²SCAN with spin–orbit coupling", "program": "dft", "known_error": "In our tests on 11 semiconductors with no atom heavier than tellurium, r²SCAN's split-off energies were typically 5% under the measured ones (in Carrier and Wei, arXiv:cond-mat/0403409), while its gaps are usually too narrow, and its spin splittings have had only one test against measurement (Sakano et al., arXiv:1205.3005)."}, "notes": ["The bands, and so the gap, were made self-consistent with spin–orbit coupling, with no atom moved.", "The crystal has an inversion, which with time reversal keeps every level twofold, so no band's spins are split.", "Coordinates of k are in the reciprocal axes of the conventional cell."], "caution": "The crystal's structure or ground state is in some doubt; see the notes after the results.", "values": {"r²SCAN_gap_without_the_coupling_eV": 0.36, "r²SCAN_gap_with_the_coupling_eV": 0.27, "valence_top_at": "near k = (0.48, 0, 0)", "conduction_bottom_at": "near k = (0.48, 0, 0)", "valence_spin_splitting_meV": 0, "valence_spin_splitting_coefficient_α_eV_Å": 0, "conduction_spin_splitting_meV": 0, "conduction_spin_splitting_coefficient_α_eV_Å": 0}, "structure": {"origin_choice": 2, "cell": {"a": 3.935, "c": 14.116}, "sites": [["Sr", "2c", 0.25, 0.25, 0.1041], ["As", "2c", 0.25, 0.25, 0.6311], ["Se", "2c", 0.25, 0.25, 0.3962], ["Se", "2c", 0.25, 0.25, 0.7973], ["F", "2a", 0.75, 0.25, 0]], "relaxed_in": "r²SCAN+rVV10", "starting_structure": "a calculated one from the Alexandria database"}, "ground_state": {"method": "r²SCAN+rVV10", "program": "dft", "energy_above_hull_meV_per_atom": 58, "magnetic_order": "none"}, "notes_on_the_results": {"notes": ["Without the coupling, neither edge is a threefold level that lies clear of the other bands, so no split-off energy is given.", "The remaining notes are on the crystal's structure and ground state.", "In r²SCAN+rVV10, a gap as narrow as this crystal's is often half the real one, or less."]}, "run_times": {"this_property": ["r²SCAN single point, 2 runs (10 atoms): 8 s (50 k-points) and 14 s (196 k-points) on 4 vCPUs (AMD EPYC).", "r²SCAN single point with band energies, 6 runs (10 atoms, 128 k-points): from 12 s (bands at 16 k-points) to 21 s (bands at 72 k-points) on 4 vCPUs (AMD EPYC), summing to 89 s.", "r²SCAN+SOC single point with band energies (10 atoms, 64 k-points, with a search for the band edges over many further k-points): 30 s on 16 vCPUs (AMD EPYC).", "Together these used 15 vCPU-minutes."]}}